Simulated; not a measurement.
{"formula": "Ba6Ag2N", "space_group": "P2_1/c", "property": "surface energy and work function", "of": {"face": "(0 0 1)", "terminations": ["Ba, with 2 Ag at 0.17 Å beneath it as cut", "2 Ba, with N at 0.59 Å, 2 Ba at 1.17 Å, Ba at 3.19 Å, 2 Ag at 3.36 Å, Ba at 3.54 Å and 2 Ba at 5.56 Å beneath it as cut"]}, "method": {"name": "r²SCAN on a slab", "program": "dft", "known_error": "In our r²SCAN tests on four faces of Fe and Ni, work functions were 0.25 to 1.0 eV too low, and Fe's mean surface energy matched measurement; other magnets' are untested."}, "notes": ["The slab was started in the crystal's magnetic order, and no other was tried at the face.", "The surface stress is rough: in our test on one face of a metal, it went from 0.8 to 1.9 N/m with the mesh and the thickness.", "The cut breaks 9.0 Ba–Ag (3.39 to 3.91 Å) and 1.5 Ba–N (2.72 Å) bonds per nm², for the two new faces together.", "The slab's two sides differ, so its energy and stress are their means, and any pair of numbers is in the order of the terminations.", "The slab is bare and stoichiometric. A learned potential (PET-OMat) chose its cut and starting positions, from which r²SCAN relaxed it, with its middle held. A reconstruction may have been missed, and no other thickness was tried.", "The remaining notes are on the crystal's structure and ground state.", "r²SCAN can give a metal moments that are too large, or that the real one lacks, and can choose the wrong order."], "caution": "Some of these results are doubtful; see the notes after them.", "structure": {"cell": {"a": 7.83, "b": 8.474, "c": 13.491, "beta": 124.76}, "sites": [["Ba", "4e", 0.1291, 0.0259, 0.2345], ["Ba", "4e", 0.2165, 0.7131, 0.0522], ["Ba", "4e", 0.3444, 0.1681, 0.0532], ["Ag", "4e", 0.2854, 0.0932, 0.748], ["N", "2a", 0, 0, 0]], "relaxed_in": "r²SCAN", "starting_structure": "a calculated one from the Alexandria database", "slab": {"atoms": 18, "thickness_A": 11.1, "surface_cell": {"a": 7.83, "b": 8.47, "gamma": 90.0}}}, "values": {"mean_surface_energy_J_per_m2": 0.38, "work_function_eV": [2.33, 2.33], "mean_tensile_surface_stress_averaged_over_directions_N_per_m": 0.3, "outer_atoms_move_out_from_slab_middle_A": [{"Ba": 0.06}, {"Ba": {"least": 0.07, "greatest": 0.25}}]}, "ground_state": {"method": "r²SCAN", "program": "dft", "energy_above_hull_meV_per_atom": 14, "magnetic_order": "ferromagnetic", "kind_of_order_is_decided_in_this_method": false}, "notes_on_the_results": {"notes": ["The atoms of so soft a crystal can stay where the learned potential left them, with forces under the limit, so the outer atoms' moves are unsure.", "Another cut of this face gives 0.38 J/m², as the mean of its two sides.", "The remaining notes are on the crystal's structure and ground state.", "The magnetic order is undecided, since a rougher run with opposed spins, which are slight within the atomic spheres, ended near or below parallel spins and wasn't followed up.", "A distortion to a lower symmetry shifts atoms by up to 0.03 Å, which is averaged out in the structure that is given."]}, "run_times": {"this_property": ["The learned potential PET-OMat, first guess at the structure, which DFT may not use (18 atoms): 9 s on 4 vCPUs (AMD EPYC).", "The learned potential PET-OMat, screening and relaxations of candidate slabs, 3 runs (at most 96 atoms): from 70 s (1 face) to 6.4 min (13 faces) on 16 vCPUs (AMD EPYC), summing to 9.0 min.", "r²SCAN relaxation in a fixed cell, 5 runs (spin-polarised, cell with vacuum): from 15 min (18 atoms, 25 k-points, 6 steps) to 39 min (36 atoms, 15 k-points, 6 steps) on 16 vCPUs (Intel Xeon), summing to 2.3 h.", "r²SCAN single point, 9 runs (spin-polarised): from 3.2 min (18 atoms, 49 k-points, cell with vacuum) to 24 min (36 atoms, 35 k-points, cell with vacuum) on 16 vCPUs, summing to 92 min.", "Together these used 64 vCPU-hours.", "These runs were for 5 cuts of its faces together."]}}